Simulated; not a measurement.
{"formula": "BaLaAgSe2S", "space_group": "Cmcm", "property": "point defect", "of": {"defect": "N on S's site"}, "method": {"name": "r²SCAN+rVV10 supercell at one k-point, searched from several starting structures in PBEsol, corrected for its size, and set against HSE06's band edges", "program": "VASP 6.6.1, with our DFT code for the band edges and the permittivity, and pydefect 0.10.1 for the correction", "known_error": "Twenty-four acceptors' levels were 0.26 eV from measured ones on average, and mostly too deep; formation energies were 0.5 eV off for Schottky and Frenkel pairs, nearly all in halides, and a like calculation of neutral oxygen vacancies was 0.8 eV off."}, "notes": ["Charges from +3 to −1 were calculated, in a supercell of 48 atoms whose images lie 9.6 Å apart. There, at one mean-value k-point, away from Γ, VASP relaxed 21 defect structures with PBEsol, and then, with r²SCAN+rVV10, the best at each charge that the defect held. A relaxation stops, often at its first step in the second functional, once it is predicted to gain under 4 meV more in the first or 8 meV in the second, and that gain is counted. One that runs out of steps may have up to 50 meV left. The size correction (after Kumagai and Oba) uses a static permittivity of 12.4 to 15.5 by axis.", "N₂ is taken as no richer than at 1000 K and 1 bar, and all else is at 0 K.", "Only the nearest neighbours are listed, so longer bonds may be left out.", "The remaining notes are on the crystal's structure and ground state.", "r²SCAN+rVV10 puts Cu's and Ag's filled d levels too high, so such a compound's gap is typically 0.6 to 1.1 eV too narrow, and can close."], "caution": "Some of these results are doubtful; see the notes after them.", "structure": {"cell": {"a": 4.343, "b": 14.02, "c": 10.804}, "sites": [["Ag", "4c", 0, 0.4732, 0.25], ["Ba", "4c", 0, 0.7399, 0.25], ["La", "4a", 0, 0, 0], ["Se", "8f", 0, 0.3567, 0.0588], ["S", "4c", 0, 0.0755, 0.25]], "relaxed_in": "r²SCAN+rVV10", "starting_structure": "a calculated one from the Open Quantum Materials Database"}, "values": {"host_band_gap_eV": 2.31, "stable_charges": [0, -1], "transition_levels": [{"charges": "0/-1", "above_valence_band_eV": 0.45, "below_conduction_band_eV": 1.86}], "formation_energy_with_fermi_level_at_valence_band_top_eV": {"+3": 4.48, "+1": 3.94, "0": 3.82, "-1": 4.27}, "formation_energy_with_fermi_level_in_mid_gap_eV": 3.12, "growth_for_these_energies": {"favours_the_defect": "most", "chemical_potentials_from_elements_at_0_K_eV": {"N": -1.03, "S": -1.13}, "in_equilibrium_with": ["elemental Ag", "N₂ gas at 1000 K and 1 bar", "solid BaLaAgSe₃ (structure by analogy)", "solid BaSe from the Materials Project", "solid La₂S₃ from the Materials Project"]}, "unpaired_electrons": {"0": 1, "-1": 0}, "capture_of_a_carrier": {"charge_before": 0, "captures": "electron", "zero_phonon_line_eV": 1.86, "relaxation_energy_eV": 0.63, "mean_phonon_energy_meV": 17, "huang_rhys_factor": 36.7, "classical_barrier_to_nonradiative_capture_eV": 0.6, "emission_peak_if_radiative_eV": 1.23, "emission_width_at_300_K_eV": 0.43}}, "ground_state": {"method": "r²SCAN+rVV10", "program": "our DFT code", "energy_above_hull_meV_per_atom": 0, "magnetic_order": "none"}, "notes_on_the_results": {"notes": ["Aligned by the mean electrostatic potential, HSE06's valence-band top lies 0.33 eV below r²SCAN+rVV10's, and its conduction-band bottom 0.12 eV above r²SCAN+rVV10's, whose gap is 1.86 eV with the supercell's settings. Unless it is said below, a deep level stays put while those edges move, so its depth changes by that edge's shift.", "No positive state was found to be stable in the gap (though the crossing (+1/0) lies only 0.12 eV inside the valence band).", "At a charge of −1, it has 2 La at 2.42 Å, 2 Ag at 2.45 Å and 2 Ba at 3.08 to 3.12 Å, where S had 2 Ag at 2.60 Å, 2 La at 2.90 Å and 2 Ba at 3.17 Å. At a charge of 0, with one unpaired electron and 59% of the atoms' spin on one N, it has 2 Ag at 2.24 Å and 2 La at 2.53 Å, where S had 2 Ag at 2.60 Å, 2 La at 2.90 Å and 2 Ba at 3.17 Å (of which 2 Ba are now 3.51 Å away), and lies 0.4 Å off the site.", "At a charge of +3 it or the atoms near it can rearrange, but the best such structure that was found misses being stable by 0.66 eV where it comes nearest: it has 1 S at 1.67 Å, 1 Ag at 2.08 Å and 1 Ba at 2.85 Å, where S had 2 Ag at 2.60 Å, 2 La at 2.90 Å and 2 Ba at 3.17 Å (of which 1 Ag is now 5.78 Å away, 1 Ba is now 4.86 Å away and 2 La are now 3.82 to 4.94 Å away), and lies 3.2 Å off the site.", "At a charge of 0 the defect can capture an electron from the conduction-band bottom, which frees 1.86 eV. The atoms then move, by 5.0 amu^½ Å in mass-weighted distance, and give 0.63 eV to phonons, so the emission peaks at 1.23 eV. Of that relaxation, 0.17 eV is the correction for the cell's size, mostly for the ions' polarisation beyond it. The motion and its forces are only those within the cell. By the forces that set off that motion, the phonons' mean energy is 17 meV, and so the Huang–Rhys factor is 37. That makes the band 0.25 eV wide at half its height in the cold, and 0.43 eV at 300 K. The two states' parabolas cross 0.60 eV up, which is the classical barrier to capture without light. Any error in HSE06's gap passes into these energies. Stiff modes rule the phonons' mean energy, so the Huang–Rhys factor is a lower bound. In our tests in GaN, this method's emission peaks were 0.15 to 0.9 eV too low.", "Much of the conduction-band bottom lies on La, whose 4f levels r²SCAN+rVV10 misplaces, so the defect's levels are less sure than usual.", "These numbers aren't settled, and are only for information. With the Fermi level at the valence-band top, the formation energy came out at 4.14 eV at a charge of +2."]}, "run_times": {"this_property": ["Our DFT code, r²SCAN single point, 2 runs (12 atoms): 12 s (48 k-points) and 18 s (144 k-points) on 4 vCPUs (AMD EPYC).", "Our DFT code, r²SCAN single point with band energies (12 atoms, 48 k-points, bands at 52 k-points): 10 s on 16 vCPUs (AMD EPYC).", "Our DFT code, r²SCAN single point with band energies, 2 runs (12 atoms, 48 k-points): 13 s (bands at 16 k-points) and 14 s (bands at 8 k-points) on 4 vCPUs (AMD EPYC).", "Our DFT code, HSE06 single point with band energies (12 atoms, 48 k-points, bands at 2 k-points): 4.6 min on 16 vCPUs (Intel Xeon).", "Our DFT code, r²SCAN single point with band energies (12 atoms, 81 k-points, bands at 4 k-points): 21 s on 4 vCPUs (Intel Xeon).", "Our DFT code, r²SCAN DFPT Γ-point phonons, permittivity and Born charges with their ground state (12 atoms, 48 k-points, further k-points of its own for the field's response): 55 s on 16 vCPUs (AMD EPYC).", "pydefect, finite-size charge corrections, 30 runs: 1 to 3 s each on 4 vCPUs (AMD EPYC), summing to 70 s.", "Its runs, timed or not, include those on the perfect crystal, and any on an element, but not those behind its hull of competing phases."]}}